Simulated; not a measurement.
{"formula": "RbCu2VS4", "space_group": "Ama2", "property": "an insulator's quasiparticle gap, with spin–orbit coupling", "method": {"name": "G₀W₀ with spin–orbit coupling, starting from the crystal as relaxed in r²SCAN", "program": "dft", "run_in": "G₀W₀ with spin–orbit coupling", "as_run": ["G₀W₀ from r²SCAN, by the DFT code, on the structure that r²SCAN relaxed in the DFT code, with the screening's full dependence on frequency and without phonons. Each band edge is then moved as spin–orbit coupling moves it in r²SCAN."], "by_quantity": ["band gap, least direct gap: G₀W₀ from r²SCAN, plus r²SCAN's shift by spin–orbit coupling"], "in_general": "One step of many-body perturbation theory corrects the band edges, usually r²SCAN's. With elements beyond Ni, each then moves as spin–orbit coupling moves it in r²SCAN. Excitons and phonons are left out. On 23 heavy-atom crystals it missed measured gaps by 0.2 eV on average and 0.9 at worst, mostly too wide. Beyond those, CsF's was 0.8 too narrow. Those tests extrapolated the basis, where this calculation takes the DFT code's correction for it, and their errors needn't hold where compact d or f levels form a band edge. The DFT code calculates the quasiparticle levels, and r²SCAN's with and without the coupling. Our own scripts extrapolate the first in k-points, apply the DFT code's correction for the incomplete basis, interpolate them onto the crystal's denser bands, and add the coupling's effect.", "caveats": ["No parameter was fitted to measurement, but r²SCAN is G₀W₀'s usual start here because it came nearest to measured gaps in tests, which may have included this crystal."]}, "notes": ["G₀W₀ from r²SCAN, by the DFT code, on the structure that r²SCAN relaxed in the DFT code, with the screening's full dependence on frequency and without phonons. Each band edge is then moved as spin–orbit coupling moves it in r²SCAN."], "caution": "Some of these results are doubtful; see the notes after them.", "structure": {"cell": {"a": 7.404, "b": 18.397, "c": 5.391}, "sites": [["Rb", "4b", 0.25, 0.1826, 0], ["Cu", "4a", 0, 0, 0.2629], ["Cu", "4b", 0.25, 0.396, 0.2464], ["V", "4b", 0.25, 0.3934, 0.7468], ["S", "4b", 0.25, 0.2991, 0.5096], ["S", "4b", 0.25, 0.4927, 0.5137], ["S", "8c", 0.0095, 0.3942, 0.9814]], "relaxed_in": "r²SCAN", "starting_structure": "a measured one from the Crystallography Open Database"}, "values": {"band_gap_by_G₀W₀_plus_r²SCAN's_shift_by_spin–orbit_coupling_in_eV": 2.16, "least_direct_gap_by_G₀W₀_plus_r²SCAN's_shift_by_spin–orbit_coupling_in_eV": 2.27, "excess_of_the_least_direct_gap_over_the_band_gap_by_G₀W₀_plus_r²SCAN's_shift_by_spin–orbit_coupling_in_eV": 0.11}, "notes_on_the_results": {"notes": ["Band gap in G₀W₀, with spin–orbit coupling: 2.16 eV, indirect, from the zone-boundary point k = (0, 0.5, 0.5) to Γ. The least direct gap is 2.27 eV, at the zone-boundary point k = (0, 0.5, 0.5). Here k is in the reciprocal axes of the conventional cell. Without the coupling the band gap is 2.17 eV. The steps and the error that follow are of that gap.", "In r²SCAN, G₀W₀'s two edge states lie 1.28 eV apart. With bare exact exchange in place of r²SCAN's exchange and correlation they would lie 12.1 eV apart, so screening takes back 9.9 eV. The quasiparticles' weights Z are 0.70 at the top and 0.68 at the bottom.", "Convergence: 15 k-points, with the screening and the empty bands cut off at 100 eV, give an unconverged 2.36 eV between the final edge states. Extrapolating the mesh, from 6 and 15 points, changes that by −0.03 eV. The DFT code's own correction for the incomplete basis, taken from two further runs on that finer mesh, one without it and one with it and with the program's own choice of bands and screening cutoff, changes those states' separation by −0.17 eV. An edge lies between the mesh's points, where the correction is interpolated. The numerical error is about ±0.25 eV, mostly from the basis. That error's share from the basis isn't measured for this crystal, but is taken as 40% of the correction, and at least 0.25 eV.", "The compact d levels of Cu and V converge very slowly with the basis in GW, so where they form a band edge, the gap rests on the DFT code's correction for that basis, and may be off by a few tenths of an eV. But its accuracy isn't established for V, where the error may be larger."], "on_the_method": {"caveats": ["The compact d levels of Cu and V converge very slowly with the basis in GW, so where they form a band edge, the gap rests on the DFT code's correction for that basis, and may be off by a few tenths of an eV. But its accuracy isn't established for V, where the error may be larger.", "An edge lies between the mesh's points, where the correction is interpolated. The numerical error is about ±0.25 eV, mostly from the basis. That error's share from the basis isn't measured for this crystal, but is taken as 40% of the correction, and at least 0.25 eV."], "uncertainty_of_the_calculation": {"band gap": "0.25 eV"}}}, "run_times": {"this_calculation": ["G₀W₀@r²SCAN quasiparticle energies with their ground state (16 atoms, 6 k-points, 918 bands, 100 eV screening cutoff): 74 s on 4 vCPUs (Intel Xeon).", "G₀W₀@r²SCAN quasiparticle energies with their ground state (16 atoms, 15 k-points, 918 bands, 100 eV screening cutoff): 63 s on 16 vCPUs (Intel Xeon).", "G₀W₀@r²SCAN quasiparticle energies without the basis correction, with their ground state (16 atoms, 15 k-points, 918 bands, 100 eV screening cutoff): 86 s on 4 vCPUs (Intel Xeon).", "G₀W₀@r²SCAN quasiparticle energies with the basis correction, with their ground state (16 atoms, 15 k-points, 556 bands, 101 eV screening cutoff): 82 s on 4 vCPUs (Intel Xeon).", "r²SCAN single point with band energies, 2 runs (16 atoms, 36 k-points): 16 s (bands at 1 k-point) and 17 s (bands at 5 k-points) on 4 vCPUs (Intel Xeon).", "r²SCAN+SOC single point with band energies (16 atoms, 36 k-points, with a search for the band edges over many further k-points): 44 s on 16 vCPUs (Intel Xeon).", "Together these used 47 vCPU-minutes."]}}